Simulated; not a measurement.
{"formula": "Na3VO3S", "space_group": "R3c", "property": "Bader charges", "method": {"name": "r²SCAN, with Bader's analysis of the density", "program": "our DFT code", "known_error": "In our tests on over 100 crystals, our DFT code's and VASP's mean charges of an element differed by 0.01 e in the median, and by about 0.3 e at most, in perchlorates, where our DFT code's match a calculation with all the electrons."}, "notes": ["A Bader charge is not an oxidation state: in a salt it's usually smaller, and in an alloy it also counts how the atoms share the space.", "Our own script averages the atoms' charges, and gives any maximum of the density on a bond between two like atoms of a non-metal or metalloid to those atoms.", "The remaining notes are on the crystal's structure and ground state.", "In a chromate or an alkali metal's vanadate, the gap in r²SCAN can be too wide, as four were by 15 to 23% in our tests."], "structure": {"cell": {"a": 8.51, "c": 12.164}, "sites": [["Na", "18b", -0.0003, 0.309, 0], ["V", "6a", 0, 0, 0.2176], ["O", "18b", 0.0002, 0.1888, 0.1742], ["S", "6a", 0, 0, 0.4009]], "relaxed_in": "r²SCAN", "starting_structure": "a calculated one from the Materials Project"}, "values": {"mean_charges_e": {"Na": 0.88, "V": 2.08, "O": -1.17, "S": -1.23}, "mean_basin_volumes_Å3": {"Na": 9.0, "V": 8.0, "O": 18.4, "S": 36.8}}, "ground_state": {"method": "r²SCAN", "program": "our DFT code", "energy_above_hull_meV_per_atom": 0, "magnetic_order": "none"}, "run_times": {"this_property": ["Our DFT code, r²SCAN single point with Bader charges (16 atoms, 175 k-points): 13 s on 4 vCPUs (AMD EPYC)."]}}